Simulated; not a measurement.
{"formula": "HoPtAl", "space_group": "Pnma", "property": "Bader charges", "method": {"name": "r²SCAN, with Bader's analysis of the density", "program": "our DFT code", "known_error": "In our tests on ten compounds of lanthanides with 4f in the core, our DFT code's charge on the lanthanide was 0.03 to 0.08 e higher than VASP's, and no other element's differed by more."}, "notes": ["A Bader charge is not an oxidation state: in a salt it's usually smaller, and in an alloy it also counts how the atoms share the space.", "Our own script averages the atoms' charges, and gives any maximum of the density on a bond between two like atoms of a non-metal or metalloid to those atoms.", "Electrons between the atoms, as in an electride, count as an atom's unless the density has a maximum there.", "The values leave out spin–orbit coupling.", "The remaining notes are on the crystal's structure and ground state.", "Ho is calculated as trivalent, with its 4f electrons held in the core, so their moment and levels are left out. Its PAW file is pslibrary's, regenerated with an added f projector that was set by agreement with VASP.", "The ground state's values with spin–orbit coupling are our DFT code's without it, plus the changes that VASP finds in r²SCAN, since our DFT code can't add it with our PAW files that hold 4f electrons in the core."], "caution": "The crystal's structure or ground state is in some doubt; see the notes after the results.", "values": {"mean_charges_e": {"Ho": 1.6, "Pt": -3.14, "Al": 1.53}, "mean_basin_volumes_Å3": {"Ho": 15.8, "Pt": 33.0, "Al": 9.0}}, "structure": {"cell": {"a": 6.84, "b": 4.39, "c": 7.7}, "sites": [["Ho", "4c", 0.0294, 0.25, 0.181], ["Pt", "4c", 0.2714, 0.25, 0.8828], ["Al", "4c", 0.144, 0.25, 0.5634]], "relaxed_in": "r²SCAN", "starting_structure": "a calculated one from the Materials Project"}, "ground_state": {"method": "r²SCAN", "program": "our DFT code", "energy_above_hull_meV_per_atom": 0, "magnetic_order_without_4f_moments": "none"}, "notes_on_the_results": {"notes": ["The remaining notes are on the crystal's structure and ground state.", "Learned potentials relaxed some other structures of this formula and put them higher, and DFT didn't calculate them, so one may still be lower."]}, "run_times": {"this_property": ["Our DFT code, r²SCAN single point with Bader charges (12 atoms, 400 k-points): 16 s on 16 vCPUs (AMD EPYC)."]}}